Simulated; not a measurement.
{"material": "amorphous SiO₂/largely crystalline HfO₂ with an oxide layer of 75% Tc and 25% Nb", "family": "dipole layers between amorphous silica and largely crystalline hafnia", "design": {"dopant": "Nb", "codopant": "Tc", "share": 75}, "added_cations_1e14_per_cm2": {"Nb": 1.81, "Tc": 5.44}, "method": "Learned potentials made this structure. NEP89 quenched the two films, and PET-MAD relaxed them, and then, with every mass set to 25 u, melted the middle of the stack at 5000 K, held it at 3200 K for 4.5 ps, cooled it to 1400 K in 9 ps and then to 100 K, and relaxed it. r²SCAN at 500 eV (PAW, Γ point, dipole correction) then relaxed it for up to 12 steps, towards 0.12 eV/Å. Atoms tagged 0 stayed where the potentials put them, and those tagged 2 moved as one body. The undoped stacks' and crystalline oxides' values were calculated beforehand in the DFT code, with the same PAW files. A threshold shift is the vacuum step of a blank, which is the same stack with a layer of HfO₂, less this stack's. In trials with Tc alone, no chain of bonds joined the silica to the hafnia in 8 of 11 cells. The shift of such a cell is that of two separate faces with the oxide between them, and not of a bonded gate stack.", "check_against_measurements": "This method missed its check: for six elements, differences between mean shifts were 0.32 V off, where 0.25 was allowed and predicting no change gives 0.44. That supports a large change's direction, and not its size. The other quantities are unchecked. No measured shift was compared for Nb. No measured shift was compared for Tc.", "limits": "There is no silicon channel, gate metal or fixed charge, and the layer was put at the interface by hand. The potentials have no explicit long-range electrostatics. PET-MAD's energies favour large dipoles more than r²SCAN's do, so it probably exaggerates differences between layers. The slab's free faces can set its gap. The melt's height is fixed by an assumed volume for each oxide, which the added thickness mostly repeats.", "note": "This is one small glass. Its step scatters from glass to glass by 0.6 to 1.2 V, depending on the layer, so only the mean of many is a prediction. A state's shares are as the DFT code divides it among the atoms, and another division would give other shares.", "zero_of_the_shifts": "The blank only adds HfO₂ to HfO₂, which should shift nothing, yet its vacuum step lies 0.26 ± 0.05 V from that of the stack with no layer, for an unknown cause. So the zero of these shifts is unsure by about that much, and those from the blank were mostly more negative than the measured ones.", "r2SCAN": {"vacuum_step_hafnia_less_silica_eV": -0.592, "slab_gap_eV": 0.923, "highest_filled_state_shares": {"Si": 0.0, "O": 0.94, "Hf": 0.06, "Tc": 0.0, "Nb": 0.0}, "lowest_empty_state_shares": {"Si": 0.0, "O": 0.47, "Hf": 0.03, "Tc": 0.5, "Nb": 0.0}, "threshold_shift_V": -0.675, "largest_force_left_eV_per_angstrom": 0.174, "dopants": {"Nb": {"effective_coordination_number": 4.54, "oxygen_bond_angstrom": 1.897, "share_of_its_oxygens_on_Si": 0.3, "share_of_its_oxygens_on_Hf": 0.6}, "Tc": {"effective_coordination_number": 3.89, "oxygen_bond_angstrom": 1.715, "share_of_its_oxygens_on_Si": 0.0, "share_of_its_oxygens_on_Hf": 0.46}}, "Si_O_Si_bridges": 46, "oxygens_on_one_Si": 4, "O_O_bonds": 0}, "structure_from_the_learned_potentials": {"cell_angstrom": [10.5, 10.5, 32.0], "elements": "Si O Si O O O O O O Si O O Si O O O Si O O O Si O O O Si O O O O O Si O Si Si Si Si Si Si O O O O O Si Si O O O Si O O Si O Si Si O O Si O Si O O O O Si O O O O O Si O O O O Hf O O O O Hf O O Hf O Hf Hf O O O O O Hf O Hf O Hf O Hf Hf Hf O Hf O Hf O Hf O Hf O O Hf O O Hf O Hf O O O O O O Hf Hf Hf Hf O O O O Hf O O O O O O O O O Hf O O O O O O O O O Tc O O Nb O O Tc O Tc Tc O O Nb O O O O Tc O O O O Tc O O O O", "tags": "1101011001111011100000001111101011110001110010010010100110011011100100011222211212221212111121121112121222112221121122111211122112222222111122121111111111111111111111111111111111", "positions_angstrom": [[8.653, 1.935, 11.89], [7.971, 0.513, 12.228], [9.562, 9.841, 6.664], [9.824, 7.457, 11.914], [8.583, 8.67, 6.056], [10.195, 2.021, 11.561], [2.043, 1.41, 12.27], [3.155, 3.699, 8.22], [9.185, 4.072, 5.96], [2.768, 4.92, 11.545], [2.524, 10.369, 10.281], [0.43, 9.838, 11.799], [7.565, 8.475, 9.878], [2.905, 9.26, 7.952], [3.68, 8.058, 10.373], [5.576, 3.335, 9.946], [2.564, 8.93, 9.529], [1.441, 1.63, 7.655], [7.373, 2.01, 6.139], [2.531, 6.176, 7.67], [7.741, 3.559, 6.591], [5.068, 5.57, 7.949], [2.299, 7.861, 5.729], [6.284, 1.317, 8.411], [1.978, 10.345, 11.818], [1.503, 2.718, 9.93], [9.09, 9.048, 9.996], [3.744, 3.623, 11.825], [5.882, 9.882, 13.255], [8.574, 0.166, 7.681], [6.004, 8.329, 13.786], [7.752, 3.458, 8.246], [3.571, 7.784, 12.005], [6.868, 2.599, 9.281], [5.154, 2.955, 11.465], [6.439, 0.065, 11.899], [7.122, 0.737, 7.154], [2.515, 6.272, 6.052], [0.587, 4.054, 7.675], [2.817, 9.145, 12.593], [5.435, 1.363, 11.664], [3.195, 5.399, 10.056], [2.121, 0.061, 5.751], [1.067, 1.28, 6.086], [8.288, 7.008, 12.25], [4.037, 5.784, 5.575], [10.129, 0.573, 5.752], [1.115, 8.2, 9.891], [3.575, 5.255, 8.504], [0.416, 9.106, 7.176], [6.044, 3.808, 12.546], [7.108, 8.424, 6.755], [8.253, 5.497, 12.849], [5.492, 5.781, 6.389], [1.964, 9.177, 6.626], [6.545, 9.59, 10.565], [4.979, 7.563, 12.76], [1.657, 3.068, 8.392], [7.347, 8.009, 8.315], [1.184, 2.59, 11.494], [7.489, 7.143, 10.824], [6.373, 9.893, 6.596], [2.812, 6.354, 12.3], [1.376, 4.152, 11.97], [10.375, 8.615, 10.889], [0.985, 2.749, 5.377], [1.237, 5.369, 5.504], [7.856, 2.388, 10.546], [6.233, 7.219, 6.123], [6.572, 4.59, 6.063], [0.334, 4.105, 6.074], [7.532, 7.893, 13.374], [7.83, 7.103, 23.052], [2.396, 8.267, 24.802], [0.633, 3.334, 26.617], [4.145, 7.153, 25.089], [5.891, 5.747, 24.603], [10.212, 1.088, 18.151], [5.795, 0.699, 21.219], [7.649, 0.527, 26.554], [5.812, 9.904, 22.725], [4.141, 3.338, 26.616], [0.64, 0.525, 26.56], [4.139, 1.902, 25.091], [3.23, 9.259, 16.127], [0.645, 7.15, 25.096], [2.213, 0.582, 22.431], [7.637, 3.336, 26.613], [9.524, 0.652, 20.88], [3.613, 5.993, 20.55], [0.246, 7.287, 22.951], [4.177, 6.86, 22.929], [9.388, 4.486, 26.19], [8.571, 9.433, 18.68], [4.19, 10.243, 20.122], [2.384, 0.49, 24.606], [6.251, 6.401, 22.292], [4.051, 4.125, 22.511], [5.794, 5.619, 16.971], [2.387, 4.485, 26.191], [2.472, 6.996, 18.79], [5.889, 3.018, 24.796], [7.22, 8.151, 19.66], [4.138, 5.777, 26.557], [0.635, 1.9, 25.088], [4.151, 8.586, 26.617], [9.381, 2.606, 22.071], [1.19, 7.791, 17.347], [5.89, 4.487, 26.185], [7.645, 8.586, 26.615], [5.896, 8.27, 24.794], [5.717, 2.58, 22.131], [5.587, 3.191, 20.161], [9.388, 5.746, 24.61], [10.138, 6.323, 21.361], [4.143, 1.675, 23.023], [9.398, 9.738, 26.186], [9.399, 8.268, 24.802], [5.86, 9.494, 18.933], [7.395, 1.739, 17.649], [3.462, 8.747, 18.888], [0.65, 8.583, 26.623], [6.015, 8.306, 21.356], [9.501, 8.989, 22.725], [5.019, 8.664, 17.253], [7.64, 1.902, 25.084], [5.898, 9.735, 26.186], [6.966, 4.58, 18.139], [4.399, 1.266, 18.552], [5.892, 0.493, 24.603], [7.636, 5.779, 26.563], [7.645, 7.153, 25.09], [4.142, 0.527, 26.559], [2.386, 3.014, 24.805], [9.394, 0.493, 24.599], [2.381, 5.742, 24.607], [0.675, 2.013, 22.88], [9.037, 8.054, 20.916], [7.007, 6.207, 20.348], [3.803, 9.647, 22.063], [0.639, 5.775, 26.568], [2.396, 9.736, 26.191], [7.586, 2.127, 22.925], [9.387, 3.02, 24.797], [6.574, 7.32, 17.84], [2.072, 7.042, 14.814], [9.813, 3.662, 17.191], [2.64, 0.891, 20.525], [9.438, 5.457, 19.27], [9.499, 4.527, 21.916], [2.21, 2.401, 17.365], [3.146, 5.526, 22.179], [6.651, 2.526, 15.057], [0.605, 9.351, 15.045], [7.304, 4.153, 13.798], [8.298, 0.299, 15.54], [4.096, 6.708, 17.389], [1.759, 8.379, 15.773], [3.048, 3.536, 19.649], [9.885, 10.435, 19.308], [0.085, 4.379, 18.496], [5.64, 0.054, 16.35], [7.72, 9.817, 22.858], [7.123, 4.216, 19.965], [5.673, 8.056, 15.333], [0.737, 9.834, 22.508], [6.643, 5.195, 15.215], [8.545, 2.833, 13.248], [3.584, 2.784, 18.252], [0.46, 3.232, 19.684], [0.77, 9.504, 19.466], [1.509, 5.125, 22.11], [4.543, 3.92, 17.267], [6.985, 1.154, 16.132], [8.339, 2.894, 20.269], [1.123, 6.791, 20.15], [1.556, 5.189, 17.957], [6.612, 4.452, 22.03]]}, "structure_after_r2SCAN": {"cell_angstrom": [10.5, 10.5, 32.0], "elements": "Si O Si O O O O O O Si O O Si O O O Si O O O Si O O O Si O O O O O Si O Si Si Si Si Si Si O O O O O Si Si O O O Si O O Si O Si Si O O Si O Si O O O O Si O O O O O Si O O O O Hf O O O O Hf O O Hf O Hf Hf O O O O O Hf O Hf O Hf O Hf Hf Hf O Hf O Hf O Hf O Hf O O Hf O O Hf O Hf O O O O O O Hf Hf Hf Hf O O O O Hf O O O O O O O O O Hf O O O O O O O O O Tc O O Nb O O Tc O Tc Tc O O Nb O O O O Tc O O O O Tc O O O O", "tags": "1101011001111011100000001111101011110001110010010010100110011011100100011222211212221212111121121112121222112221121122111211122112222222111122121111111111111111111111111111111111", "positions_angstrom": [[8.691, 1.97, 11.885], [8.028, 0.534, 12.211], [9.562, 9.841, 6.664], [9.93, 7.548, 11.858], [8.583, 8.67, 6.056], [10.242, 2.056, 11.605], [2.128, 1.462, 12.238], [3.155, 3.699, 8.22], [9.185, 4.072, 5.96], [2.806, 4.954, 11.551], [2.632, 10.405, 10.252], [0.514, 9.919, 11.718], [7.623, 8.531, 9.843], [2.905, 9.26, 7.952], [3.746, 8.066, 10.347], [5.62, 3.372, 9.942], [2.632, 8.955, 9.525], [1.441, 1.63, 7.655], [7.373, 2.01, 6.139], [2.531, 6.176, 7.67], [7.741, 3.559, 6.591], [5.068, 5.57, 7.949], [2.299, 7.861, 5.729], [6.284, 1.317, 8.411], [2.066, 10.403, 11.78], [1.488, 2.755, 9.93], [9.15, 9.107, 9.934], [3.789, 3.667, 11.817], [5.92, 9.897, 13.158], [8.574, 0.166, 7.681], [6.113, 8.366, 13.67], [7.752, 3.458, 8.246], [3.642, 7.806, 11.978], [6.884, 2.593, 9.282], [5.214, 3.026, 11.473], [6.498, 0.121, 11.842], [7.122, 0.737, 7.154], [2.515, 6.272, 6.052], [0.587, 4.054, 7.675], [2.922, 9.2, 12.539], [5.503, 1.431, 11.663], [3.2, 5.423, 10.05], [2.121, 0.061, 5.751], [1.067, 1.28, 6.086], [8.412, 7.061, 12.164], [4.037, 5.784, 5.575], [10.129, 0.573, 5.752], [1.18, 8.246, 9.854], [3.575, 5.255, 8.504], [0.416, 9.106, 7.176], [6.092, 3.909, 12.53], [7.108, 8.424, 6.755], [8.463, 5.526, 12.658], [5.492, 5.781, 6.389], [1.964, 9.177, 6.626], [6.606, 9.656, 10.505], [5.061, 7.56, 12.712], [1.657, 3.068, 8.392], [7.347, 8.009, 8.315], [1.222, 2.63, 11.504], [7.57, 7.199, 10.775], [6.373, 9.893, 6.596], [2.865, 6.393, 12.299], [1.42, 4.188, 11.985], [10.444, 8.697, 10.825], [0.985, 2.749, 5.377], [1.237, 5.369, 5.504], [7.908, 2.373, 10.512], [6.233, 7.219, 6.123], [6.572, 4.59, 6.063], [0.334, 4.105, 6.074], [7.64, 7.933, 13.292], [8.299, 7.882, 22.669], [2.851, 9.207, 24.436], [1.088, 4.273, 26.251], [4.6, 8.093, 24.722], [6.345, 6.686, 24.236], [10.713, 1.804, 18.02], [6.247, 1.518, 20.892], [8.104, 1.466, 26.187], [6.257, 10.719, 22.408], [4.596, 4.277, 26.249], [1.094, 1.464, 26.193], [4.593, 2.842, 24.724], [3.712, 9.958, 15.77], [1.1, 8.09, 24.729], [2.675, 1.569, 22.078], [8.091, 4.276, 26.246], [9.854, 1.309, 20.649], [3.746, 6.982, 20.363], [0.687, 8.256, 22.594], [4.603, 7.764, 22.632], [9.842, 5.426, 25.824], [9.022, 10.147, 18.293], [4.587, 11.148, 19.802], [2.838, 1.43, 24.239], [6.66, 7.212, 21.997], [4.36, 5.051, 22.138], [6.045, 6.42, 16.604], [2.842, 5.425, 25.824], [2.712, 7.861, 18.568], [6.343, 3.958, 24.429], [7.615, 8.958, 19.371], [4.592, 6.717, 26.19], [1.09, 2.84, 24.722], [4.606, 9.525, 26.25], [9.797, 3.446, 21.685], [1.538, 8.808, 17.079], [6.345, 5.427, 25.818], [8.099, 9.526, 26.248], [6.35, 9.21, 24.427], [6.175, 3.412, 21.75], [6.014, 4.009, 19.806], [9.843, 6.686, 24.243], [10.372, 7.184, 21.174], [4.565, 2.633, 22.657], [9.853, 10.678, 25.82], [9.853, 9.208, 24.435], [6.234, 10.289, 18.684], [7.756, 2.114, 17.791], [3.8, 9.595, 18.631], [1.104, 9.523, 26.256], [6.447, 9.118, 21.087], [9.989, 9.992, 22.363], [5.324, 9.347, 17.128], [8.095, 2.842, 24.718], [6.352, 10.675, 25.819], [7.254, 5.387, 17.785], [4.743, 2.072, 18.065], [6.347, 1.433, 24.236], [8.091, 6.718, 26.196], [8.099, 8.093, 24.723], [4.596, 1.466, 26.192], [2.841, 3.954, 24.439], [9.848, 1.433, 24.232], [2.836, 6.682, 24.24], [1.111, 2.95, 22.503], [9.428, 8.992, 20.597], [7.427, 7.033, 20.052], [4.216, 10.573, 21.716], [1.094, 6.715, 26.201], [2.851, 10.675, 25.824], [8.036, 2.98, 22.569], [9.842, 3.96, 24.43], [6.881, 8.083, 17.62], [2.426, 7.64, 14.762], [10.174, 4.415, 16.939], [3.068, 1.833, 20.156], [9.644, 6.225, 18.954], [9.79, 5.36, 21.631], [2.501, 3.246, 16.925], [3.432, 6.45, 21.995], [6.99, 3.06, 15.292], [1.112, 10.077, 14.606], [7.412, 4.354, 13.707], [9.046, 1.16, 15.6], [4.356, 7.404, 17.358], [2.191, 9.137, 15.479], [3.498, 4.45, 19.134], [10.301, 11.091, 19.082], [0.392, 5.24, 18.209], [6.402, 0.351, 16.042], [8.141, 10.638, 22.64], [7.55, 5.058, 19.593], [5.816, 8.164, 15.245], [1.246, 10.781, 22.213], [6.806, 5.641, 14.892], [8.52, 2.88, 13.207], [3.915, 3.594, 17.76], [0.893, 4.157, 19.411], [1.184, 10.168, 19.312], [1.805, 5.997, 21.898], [4.85, 4.672, 16.72], [7.567, 1.653, 16.198], [8.759, 3.702, 19.901], [1.296, 7.444, 19.834], [1.762, 6.15, 17.57], [6.989, 5.28, 21.677]]}, "run_times": ["melt and quench of 2 cells with the learned potential PET-MAD, 64 runs (178 atoms): 2,289 to 5,426 s each on 4 vCPUs (AMD EPYC, Intel Xeon).", "r²SCAN relaxation, 127 runs (178 atoms): 216 to 880 s each on 16 vCPUs (AMD EPYC, Intel Xeon).", "HSE06 single point, 4 runs (178 atoms): 954 to 1,669 s each on 16 vCPUs (AMD EPYC, Intel Xeon)."]}